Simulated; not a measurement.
{"formula": "Zn2TaN3", "space_group": "Cmc2_1", "property": "point defect", "of": {"defect": "O on N's site", "site": ["N", "8b", 0.1596, 0.1699, 0.3776]}, "method": {"name": "r²SCAN supercell at one k-point, searched from several starting structures in PBEsol, corrected for its size, and set against HSE06's band edges", "program": "VASP 6.6.1, with our DFT code for the band edges and the permittivity, and pydefect 0.10.1 for the correction", "known_error": "Twenty donors' levels were 0.15 eV from measured ones on average, but the seven deeper than 0.1 eV were 0.4 off and the worst 1.4; formation energies were 0.5 eV off for Schottky and Frenkel pairs, nearly all in halides, and a like calculation of neutral oxygen vacancies was 0.8 eV off."}, "notes": ["The remaining notes are on the crystal's structure and ground state.", "The gap in r²SCAN is typically 20 to 30% too narrow, by our tests."], "caution": "Some of these results are doubtful; see the notes after them.", "values": {"host_band_gap_eV": 3.5, "stable_charges": null, "transition_levels": [{"charges": "+1/0", "above_valence_band_eV": null, "below_conduction_band_eV": null}, {"charges": "0/-1", "above_valence_band_eV": null, "below_conduction_band_eV": null}], "formation_energy_with_fermi_level_at_valence_band_top_eV": {"+1": -1.65, "0": null, "-1": 4.89}, "formation_energy_with_fermi_level_in_mid_gap_eV": 0.09, "growth_for_these_energies": {"chemical_potentials_from_elements_at_0_K_eV": {"O": -3.51, "N": -0.55}, "in_equilibrium_with": ["elemental Zn", "solid Ta₃N₅ from the Materials Project", "solid TaON from the Materials Project"]}, "unpaired_electrons": {"+1": 0, "0": 1, "-1": 0}}, "structure": {"cell": {"a": 9.798, "b": 5.733, "c": 5.376}, "sites": [["Zn", "8b", 0.1721, 0.1616, 0], ["Ta", "4a", 0, 0.3298, 0.4902], ["N", "4a", 0, 0.3462, 0.8588], ["N", "8b", 0.1596, 0.1699, 0.3776]], "relaxed_in": "r²SCAN", "starting_structure": "a calculated one from the Materials Project"}, "ground_state": {"method": "r²SCAN", "program": "our DFT code", "energy_above_hull_meV_per_atom": 0, "magnetic_order": "none"}, "notes_on_the_results": {"notes": ["Charges from +1 to −1 were calculated, in a supercell of 72 atoms whose images lie 9.8 Å apart. There, at one mean-value k-point, away from Γ, VASP relaxed ten defect structures with PBEsol, and then, with r²SCAN, the best at each charge that the defect held. A relaxation stops, often at its first step in the second functional, once it is predicted to gain under 4 meV more in the first or 8 meV in the second, and that gain is counted. One that runs out of steps may have up to 50 meV left. The size correction (after Kumagai and Oba) uses a static permittivity of 11.3 to 12.6 by axis. Of two sites it is on the one that is lowest at a charge of +1, by 0.41 eV in PBEsol. Its other charges were started only there, and on another site its levels may differ.", "Aligned by the mean electrostatic potential, HSE06's valence-band top lies 0.60 eV below r²SCAN's, and its conduction-band bottom 0.25 eV above r²SCAN's, whose gap is 2.65 eV with the supercell's settings. These values leave out spin–orbit coupling, which narrows the ground state's gap by 0.04 eV. Unless it is said below, a deep level stays put while those edges move, so its depth changes by that edge's shift.", "The charges' crossing (+1/−1) lies 3.27 eV above the valence-band top.", "At a charge of +1, it has 1 Ta at 1.92 Å and 3 Zn at 2.13 to 2.18 Å, where N had 1 Ta at 1.91 Å and 3 Zn at 2.02 Å. At a charge of −1, it has 1 Ta at 1.95 Å and 3 Zn at 1.99 to 2.33 Å, where N had 1 Ta at 1.91 Å and 3 Zn at 2.02 Å, and lies 0.3 Å off the site. At a charge of 0 the defect has the localised electron. It is shared by two Ta, which close from 3.32 to 3.20 Å and hold 29% and 21% of its orbital.", "By these energies the crystal can't form from N₂ at 1000 K and 1 bar (−1.03 eV for N), so the growth that needs the least of that gas is taken, whether or not it is the best.", "The following capture's numbers are only for information, and aren't settled, since the energy of one of its two charges isn't. At a charge of 0 the defect can capture a hole from the valence-band top, which frees 3.24 eV. The atoms then move, by 1.7 amu^½ Å in mass-weighted distance, and give 0.38 eV to phonons, so the emission peaks at 2.86 eV. Of that relaxation, 0.12 eV is the correction for the cell's size, mostly for the ions' polarisation beyond it. The motion and its forces are only those within the cell. By the forces that set off that motion, the phonons' mean energy is 71 meV, and so the Huang–Rhys factor is 5.3. That makes the band 0.39 eV wide at half its height in the cold, and 0.41 eV at 300 K. The two states' parabolas cross 5.4 eV up, which is the classical barrier to capture without light. Any error in HSE06's gap passes into these energies.", "At a charge of 0 the electron is loosely trapped. In our tests such ones came out up to 1.1 eV deeper than in HSE06, so that charge's energy and levels aren't settled.", "These numbers aren't settled, and are only for information. The charges that came out stable are +1, 0 and −1. With the Fermi level at the valence-band top, the formation energy came out at 1.59 eV at a charge of 0. A localised carrier's energy is from an orbital of the distorted cell without it, and moves with its band edge from r²SCAN to HSE06. Counted from the valence-band top, the runs put the level (+1/0) at 3.24 eV and the level (0/−1) at 3.30 eV.", "With the Fermi level less than 1.65 eV above the valence-band top its energy is below zero, so it would form until it had pushed the Fermi level back.", "Only the nearest neighbours are listed, so longer bonds may be left out. HSE06 often makes so wide a gap too narrow, by a few tenths of an eV or, in the widest, by over 2 eV, so levels may lie further from one edge or both than is given, and one just inside the true gap may be missed. The edges' error also passes into the formation energies of charged states, and of those with a shallow or localised carrier."]}, "run_times": {"this_property": ["Our DFT code, r²SCAN single point (12 atoms, 72 k-points): 10 s on 4 vCPUs (AMD EPYC).", "Our DFT code, HSE06 single point with band energies (12 atoms, 64 k-points, bands at 2 k-points): 38 s on 16 vCPUs (AMD EPYC).", "Our DFT code, r²SCAN single point with band energies (12 atoms, 126 k-points, bands at 4 k-points): 13 s on 4 vCPUs (AMD EPYC).", "Our DFT code, r²SCAN DFPT Γ-point phonons, permittivity and Born charges with their ground state (12 atoms, 90 k-points, further k-points of its own for the field's response): 39 s on 16 vCPUs (Intel Xeon).", "pydefect, finite-size charge corrections, 12 runs: 2 to 3 s each on 4 vCPUs (AMD EPYC), summing to 29 s.", "Its runs, timed or not, include those on the perfect crystal, and any on an element, but not those behind its hull of competing phases."]}}